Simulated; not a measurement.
{"formula": "Tl2MnCl4", "space_group": "P2_1/m", "property": "orbital make-up of the electronic states", "method": {"name": "r²SCAN+U+rVV10 (U = 1.7 eV on Mn), with Löwdin's projections of the states", "program": "our DFT code", "known_error": "In our tests on eleven compounds of Cr to Ni, VASP's U, which acts on other orbitals than our DFT code's, gave the d states 1 to 9 points more of the valence edge, in one made the lowest empty state another band's, and moved the d states' centre up by up to 0.4 eV and the anion's p down by up to 0.6 in the five where those were compared, while another choice of orbitals often changes a share by 10 to 60% of itself."}, "notes": ["Our DFT code projects the states on free atoms' orbitals, made orthogonal by Löwdin's method, and our own script averages over energy, so counts and shares are approximate.", "A shell's centre is the mean energy of the middle 80% of its filled states, over all its element's atoms, and its marks are the means around their 10% and 90% points. Its count includes its share of the bonds, so a formally empty shell has one too.", "Energies are from the valence-band top, and states are counted down to −12 eV, or −17 for Tl 6s, Tl 6p and Cl 3p. A shell may have gaps between its marks, so its centre is a mean and needn't be a level. Weight in a distant band can pull a mark far out, and the centre too.", "The U lowers the filled states of the shell that it acts on and raises the empty ones, so these figures depend on its size.", "The shares of the highest filled and the lowest empty state are means over any states that are degenerate with them. Those within 0.3 eV can differ, since a flatter band nearby can outweigh that state.", "The rest of the states lies in shells that aren't named, such as most elements' outer s, or in no orbital, as between the atoms. Most metals' empty p shells aren't projected on, so their neighbours' counts and shares take in part of that weight.", "These states are calculated without spin–orbit coupling, which would split Tl 6p.", "The remaining notes are on the crystal's structure and ground state.", "In our tests on five chlorides and bromides, the gap in r²SCAN with a U was up to 1.5 eV too narrow.", "With spin–orbit coupling a gap in r²SCAN+U+rVV10 is usually too narrow, so it needn't be nearer the real one than the gap without.", "r²SCAN+U+rVV10 can choose the wrong magnetic order, or give one to a crystal that really has none."], "values": {"filled_shells": {"Tl 6s": {"electrons_per_atom": 2.0, "centre_eV": -3.16, "lower_mark_eV": -4.7, "upper_mark_eV": -0.5}, "Tl 6p": {"electrons_per_atom": 0.7, "centre_eV": null, "lower_mark_eV": null, "upper_mark_eV": -1.3}, "Mn 3d": {"electrons_per_atom": 5.2, "centre_eV": -2.48, "lower_mark_eV": -3.8, "upper_mark_eV": -0.4}, "Cl 3p": {"electrons_per_atom": 5.5, "centre_eV": -1.98, "lower_mark_eV": -3.8, "upper_mark_eV": -0.6}}, "shares_within_0.3_eV_of_the_valence_band_top_percent": {"Cl 3p": 64, "Mn 3d": 24, "Tl 6s": 10, "Tl 6p": 1, "the rest": 1}, "shares_within_0.3_eV_of_the_conduction_band_bottom_percent": {"Tl 6p": 80, "Cl 3p": 7, "Mn 3d": 2, "Tl 6s": 1, "the rest": 11}, "shares_of_the_highest_filled_state_percent": {"Cl 3p": 70, "Mn 3d": 29, "the rest": 1}, "shares_of_the_lowest_empty_state_percent": {"Tl 6p": 83, "Cl 3p": 5, "the rest": 12}}, "structure": {"cell": {"a": 6.719, "b": 6.985, "c": 9.163, "beta": 110.58}, "sites": [["Tl", "2e", 0.1851, 0.25, 0.0301], ["Tl", "2e", 0.3015, 0.25, 0.5826], ["Mn", "2e", 0.7915, 0.25, 0.2181], ["Cl", "2e", 0.5578, 0.25, 0.3554], ["Cl", "2e", 0.6163, 0.25, 0.9444], ["Cl", "4f", -0.0292, 0.4904, 0.7132]], "relaxed_in": "r²SCAN+U+rVV10 (U = 1.7 eV on Mn)", "starting_structure": "a calculated one from the Alexandria database"}, "ground_state": {"method": "r²SCAN+U+rVV10", "program": "our DFT code", "energy_above_hull_meV_per_atom": 57, "magnetic_order": "antiferromagnetic"}, "notes_on_the_results": {"notes": ["Part of Tl 6p lies far down, among the s bands, which pull its lower mark down to −14.3 eV, and can pull its centre too, which comes out at −4.69 eV, so neither is given as a value."]}, "run_times": {"this_property": ["Our DFT code, r²SCAN+U+rVV10 single point with density of states (14 atoms, 48 k-points, 504-point k-mesh for the density of states, spin-polarised): 6.6 min on 16 vCPUs (Intel Xeon)."]}}